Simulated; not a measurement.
{"formula": "TiPd6Au5", "space_group": "Cmmm", "property": "plasma frequency and Fermi velocity", "method": {"name": "r²SCAN", "program": "The DFT code and BoltzTraP2 26.3.1", "known_error": "In our tests on 28 metals, its plasma frequencies missed the measured ones by 13% in the median and were mostly too high, most of all in the magnets Fe and FeSn, at 1.7 and 2.6 times the measured."}, "notes": ["BoltzTraP2 interpolated the bands from 1254 irreducible k-points. The sums over the Fermi surface are at 300 K, without spin–orbit coupling. The plasma frequency is Drude's, unscreened. All electrons are taken to have one mean free path λ, which isn't calculated. Correlations that make electrons heavier are left out."], "values": {"plasma_frequency_eV": 4.28, "rms_fermi_velocity_1e5_m_per_s": 5.24, "resistivity_times_mean_free_path_1e-16_ohm_m2": 15.5, "lowest_plasma_frequency_eV": 4.1, "highest_plasma_frequency_eV": 4.5, "resistivity_times_mean_free_path_along_best_axis_1e-16_ohm_m2": 14.4, "resistivity_times_mean_free_path_along_worst_axis_1e-16_ohm_m2": 16.2}, "structure": {"cell": {"a": 4.061, "b": 12.172, "c": 7.731}, "sites": [["Ti", "2a", 0, 0, 0], ["Pd", "4l", 0, 0.5, 0.2365], ["Pd", "8n", 0, 0.1624, 0.2435], ["Au", "2d", 0, 0, 0.5], ["Au", "4i", 0, 0.3344, 0], ["Au", "4j", 0, 0.3345, 0.5]], "relaxed_in": "r²SCAN", "starting_structure": "a calculated one from the Alexandria database"}, "ground_state": {"method": "r²SCAN", "program": "dft", "energy_above_hull_meV_per_atom": 0, "magnetic_order": "none"}, "notes_on_the_results": {"notes": ["The plasma frequency is 4.50 eV along a, 4.23 along b and 4.10 along c, with a root mean square of 4.28. On their own k-mesh, these sums have 0.41 states per eV and atom at the Fermi level.", "The resistivity times λ is 14.4 × 10⁻¹⁶ Ω m² along a, 16.2 along b and 16.2 along c, with a harmonic mean of 15.5."]}, "run_times": {"this_property": ["r²SCAN single point with band energies, 8 runs (12 atoms, 240 k-points): from 14 s (bands at 81 k-points) to 36 s (bands at 484 k-points) on 16 vCPUs (AMD EPYC), summing to 3.4 min.", "BoltzTraP2, band interpolation and Boltzmann transport, 4 runs (12 atoms, 8 bands): from 7 s (81 irreducible k-points) to 17 s (1,254 irreducible k-points) on 4 vCPUs (AMD EPYC), summing to 39 s.", "Together these used 57 vCPU-minutes."]}}